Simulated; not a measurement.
{"formula": "GeS2", "space_group": "I4_1/acd", "property": "Seebeck coefficient against doping and temperature", "of": {"carriers": "holes"}, "method": {"name": "Boltzmann equation at a constant relaxation time, on r²SCAN's bands with spin–orbit coupling and without rVV10", "program": "The DFT code and BoltzTraP2 26.3.1", "known_error": "In our only tests with gaps over 1 eV in r²SCAN, on three oxides and TiCoSb, whose gaps reach 2.2 eV, it fell short of all 14 measured coefficients, typically by a third. Our checks add no k-points between the lines that a note describes, so a value can occasionally be off by several times what they show, above all where many bands cross near an edge, as in a supercell."}, "notes": ["Each mass is that of one parabolic band with as many holes and the same conductivity or Seebeck coefficient.", "The values without an axis are for grains of all orientations side by side.", "While one sign of carrier conducts, the coefficient depends on how the relaxation time changes with energy, and not on its length. The second set of values has scattering in proportion to the density of states, which in doped crystals missed measurements by more, nearly always falling short, and sometimes had the wrong sign.", "The highest power factor is sought among the dopings of 10¹⁷ to 10²¹ per cm³ that give the coefficient the carriers' own sign, and leave the Fermi level within 0.5 eV of the gap.", "Doping only moves the Fermi level in the static crystal's bands, which is crude at 10²¹ per cm³. Phonon drag and polarons are left out, and whether the crystal can be so doped or so heated isn't calculated.", "The remaining notes are on the crystal's structure and ground state.", "The gap in r²SCAN+rVV10 is typically 20 to 30% too narrow, by our tests."], "structure": {"origin_choice": 2, "cell": {"a": 11.046, "c": 18.837}, "sites": [["Ge", "32g", 0.0943, 0.1247, 0.3109], ["S", "16d", 0, 0.25, 0.0137], ["S", "16e", 0.2125, 0, 0.25], ["S", "32g", 0.0307, 0.0136, 0.8759]], "relaxed_in": "r²SCAN+rVV10", "starting_structure": "a calculated one from the Materials Project"}, "values": {"net_doping_per_cm3": [1e+18, 1e+19, 1e+20, 1e+21], "seebeck_coefficient_microvolt_per_K": {"300 K": [683, 485, 288, 88], "600 K": [728, 530, 331, 129], "900 K": [763, 565, 366, 168]}, "seebeck_coefficient_with_scattering_by_density_of_states_microvolt_per_K": {"300 K": [635, 438, 248, 87], "600 K": [709, 511, 313, 114], "900 K": [742, 543, 345, 144]}, "seebeck_coefficient_by_axis_microvolt_per_K": {"a": {"300 K": [690, 492, 294, 91], "600 K": [730, 532, 332, 128], "900 K": [762, 564, 365, 166]}, "c": {"300 K": [656, 458, 262, 73], "600 K": [721, 523, 325, 132], "900 K": [770, 571, 374, 182]}}, "conductivity_over_relaxation_time_1e18_per_ohm_m_s": {"300 K": [0.0091, 0.091, 0.89, 7.4], "600 K": [0.0063, 0.063, 0.62, 5.1], "900 K": [0.0044, 0.044, 0.43, 3.7]}, "conductivity_over_relaxation_time_by_axis_1e18_per_ohm_m_s": {"a": {"300 K": [0.011, 0.11, 1.1, 9.4], "600 K": [0.0079, 0.078, 0.77, 6.5], "900 K": [0.0055, 0.055, 0.54, 4.6]}, "c": {"300 K": [0.0053, 0.053, 0.51, 3.5], "600 K": [0.0032, 0.032, 0.31, 2.4], "900 K": [0.0022, 0.022, 0.22, 1.9]}}, "fermi_level_below_the_valence_band_top_eV": {"300 K": [-0.14, -0.08, -0.02, 0.06], "600 K": [-0.34, -0.22, -0.1, 0.04], "900 K": [-0.56, -0.39, -0.2, -0.01]}, "conductivity_mass_in_electron_masses": {"300 K": [3.1, 3.1, 3.2, 3.8], "600 K": [4.5, 4.5, 4.6, 5.5], "900 K": [6.4, 6.4, 6.5, 7.6]}, "seebeck_mass_in_electron_masses": {"300 K": [4.4, 4.4, 4.3, 3.1], "600 K": [3.1, 3.1, 3.0, 2.5], "900 K": [2.7, 2.7, 2.7, 2.4]}, "highest_power_factor_over_relaxation_time_1e10_W_per_m_K2_s": {"300 K": 9.8, "600 K": 10, "900 K": 11}, "doping_at_that_power_factor_per_cm3": {"300 K": 4e+20, "600 K": 5e+20, "900 K": 7e+20}, "seebeck_coefficient_at_that_power_factor_microvolt_per_K": {"300 K": 181, "600 K": 194, "900 K": 194}, "gap_of_these_bands_eV": 2.57}, "ground_state": {"method": "r²SCAN+rVV10", "program": "dft", "energy_above_hull_meV_per_atom": 0, "magnetic_order": "none"}, "notes_on_the_results": {"notes": ["The bands have a gap of 2.57 eV, against a gap of 2.57 eV without spin–orbit coupling.", "Within 0.3 eV of their top, the valence bands have maxima at Γ (one valley, shared by 2 bands), at a point near k = (0.25, 0, 1) (one valley, 0.17 eV lower), at the zone-boundary point k = (0, 0, 1) (one valley, 0.18 eV lower), at the zone-boundary point k = (0.5, 0.5, 0) (2 valleys, 0.27 eV lower) and further off at other points. Here k is in the reciprocal axes of the conventional cell. Valleys with a barrier of under 15 meV between them count as one. Where two bands cross, the interpolation can make the crossing look like a valley.", "The sums count the calculated bands' states within 1.2 eV of the band edges, with BoltzTraP2's limit on the Fermi function's argument (fd._FD_XMAX) set to 60. For the second set, our script finds the mean squared velocity at each energy in bins of 0.005 meV, on up to eight randomly shifted k-meshes.", "BoltzTraP2 interpolated the bands from 413 k-points that symmetry leaves distinct, and misses further points near the edges by about 1 meV. The crystal's lattice planes lie up to 9.5 Å apart, so each k-point near a band edge was put on a line of 16 across the zone, at right angles to those planes. As a check, the sums were repeated with lines of half as many, with other random shifts. That changes the given tables of Seebeck coefficients and conductivities by 3% or less, with a coefficient's size taken as at least 86 μV/K and at most 500."]}, "run_times": {"this_property": ["r²SCAN single point (48 atoms, 2×2×2 k-mesh): 22 s on 4 vCPUs (AMD EPYC).", "r²SCAN single point (48 atoms, 32 k-points): 20 s on 16 vCPUs (AMD EPYC).", "r²SCAN single point with band energies, 3 runs (48 atoms, 2×2×2 k-mesh): from 20 s (bands at 6 k-points) to 40 s (bands at 31 k-points) on 16 vCPUs (AMD EPYC), summing to 84 s.", "r²SCAN+SOC single point with band energies, 3 runs (48 atoms, 2×2×2 k-mesh): from 67 s (bands at 29 k-points) to 3.8 min (bands at 44 k-points) on 16 vCPUs, summing to 6.0 min.", "r²SCAN+SOC single point with band energies, 4 runs (48 atoms, 2×2×2 k-mesh): from 4.1 min to 14 min (both of those: bands at 90 k-points) on 16 vCPUs (Intel Xeon), summing to 30 min.", "BoltzTraP2, band interpolation and Boltzmann transport, 2 runs (48 atoms, 42 bands): 19 s (413 irreducible k-points) and 20 s (213 irreducible k-points) on 4 vCPUs (AMD EPYC).", "BoltzTraP2, band interpolation and search for valleys (48 atoms, 42 bands, 61 irreducible k-points): 2 s on 4 vCPUs (Intel Xeon).", "Together these used 10 vCPU-hours."]}}